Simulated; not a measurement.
{"material": "amorphous Bi₆₅Ta₂₂W₁₃ oxide", "nominal_atomic_percent": {"Bi": 22.3, "O": 65.69, "Ta": 7.55, "W": 4.46}, "how_its_cells_were_made": "The learned potential PET-MAD-S 1.6 cooled 6 melts of about 100 atoms (starting temperature 3500 to 4500 K) at 76 to 99 K/ps, with its pressure corrected to DFT's, to 45% of their starting temperature, and then to 300 K in a few ps. VASP, in r²SCAN+rVV10 without spin, then relaxed each glass's atoms and volume at 0 K. Springs kept the hot anions from pairing. So fast a quench leaves more disorder than a real glass has, and the composition may really crystallise or unmix.", "cell": "Number 4 of 6. One cell's values scatter about the glass's.", "atoms_in_the_cell": {"Bi": 23, "O": 67, "Ta": 7, "W": 5}, "structure": {"method": "A learned potential's quench, last relaxed in r²SCAN+rVV10 by our DFT code.", "cubic_cell_side_angstrom": 11.771, "positions_angstrom": {"Bi": [[11.48, 0.85, 11.21], [7.38, 3.78, 0.87], [9.29, 9.96, 11.11], [4.27, 5.51, 0.98], [11.61, 0.99, 5.04], [5.44, 6.03, 9.27], [1.08, 6.69, 3.82], [9.37, 3.24, 8.76], [11.16, 4.39, 1.44], [9.36, 7.34, 2.63], [11.42, 10.17, 2.54], [11.56, 7.77, 8.56], [10.06, 4.26, 4.82], [9.07, 6.42, 10.92], [2.57, 5.16, 6.68], [6.09, 2.52, 9.83], [3.06, 10.24, 0.95], [7.65, 10.12, 3.79], [7.39, 1.54, 5.56], [7.74, 7.62, 7.17], [4.1, 8.07, 3.75], [4.37, 3.49, 3.66], [0.81, 7.27, 0.2]], "O": [[9.93, 7.6, 7.21], [10.93, 0.77, 7.44], [11.41, 5.52, 8.63], [3.62, 9.78, 10.69], [5.97, 6.76, 0.47], [1.73, 3.86, 8.41], [8.46, 10.01, 8.99], [0.63, 8.31, 6.39], [3.46, 2.96, 1.43], [4.49, 8.73, 1.45], [1.56, 0.11, 6.69], [5.76, 3.89, 5.24], [5.66, 4.15, 11.18], [11.04, 7.98, 1.48], [7.7, 3.1, 7.04], [1.79, 0.19, 3.89], [3.74, 6.1, 3.05], [11.12, 2.97, 3.49], [10.76, 11.2, 9.71], [8.17, 11.6, 6.6], [4.01, 8.92, 8.19], [9.43, 1.78, 5.06], [5.62, 4.42, 2.22], [7.87, 5.83, 5.9], [9.52, 2.28, 1.05], [10.8, 0.51, 2.98], [10.8, 10.1, 7.52], [6.89, 8.28, 2.87], [11.21, 5.78, 11.25], [6.64, 10.57, 1.77], [1.73, 0.62, 0.43], [5.51, 3.97, 8.33], [1.16, 5.79, 1.65], [11.07, 8.06, 4.15], [9.2, 5.51, 1.1], [1.86, 5.69, 10.52], [7.48, 5.83, 8.53], [3.98, 1.13, 5.53], [8.1, 3.64, 10.34], [11.14, 10.73, 0.46], [8.77, 8.85, 5.31], [3.98, 1.86, 10.45], [4.27, 0.27, 0.94], [6.2, 9.66, 11.21], [0.87, 5.08, 5.53], [9.32, 9.74, 2.6], [4.42, 11.01, 3.53], [5.49, 1.78, 3.22], [2.21, 8.61, 2.99], [11.16, 3.27, 10.13], [6.22, 8.17, 9.16], [10.77, 5.58, 3.27], [6.63, 1.67, 0.53], [5.6, 11.12, 8.9], [11.03, 10.66, 4.97], [8.57, 3.57, 3.36], [7.84, 0.75, 2.99], [8.78, 1.22, 9.1], [2.2, 6.84, 7.98], [10.29, 8.22, 10.42], [8.28, 8.07, 0.46], [1.48, 9.77, 8.33], [5.32, 6.19, 7.07], [1.65, 3.15, 11.19], [3.03, 7.28, 5.58], [3.16, 9.94, 5.79], [1.23, 0.62, 9.46]], "Ta": [[6.39, 8.54, 1.01], [9.41, 1.85, 2.84], [6.54, 4.71, 6.7], [2.55, 8.5, 7.05], [5.94, 0.59, 1.84], [10.62, 9.0, 5.76], [9.26, 11.44, 8.12]], "W": [[0.6, 11.41, 8.1], [3.26, 11.5, 4.8], [2.87, 2.01, 0.04], [5.13, 9.63, 9.61], [0.72, 4.53, 9.71]]}}, "density": {"method": "The volume that VASP's r²SCAN+rVV10 gave after the learned potential's quench.", "known_error": "It was 4% from the measured density (root mean square) in 45 oxide glasses and dense films.", "g_per_cm3": 8.21}, "thermal_conductivity": {"method": "Calculated by the harmonic theory of Allen and Feldman, in r²SCAN+rVV10 without spin, by our plane-wave PAW DFT code. That relaxed the cell's atoms again at its volume, to 0.003 eV/Å, and found its force constants by perturbation theory, at 500 eV and Γ. They were interpolated to 4×4×4 wavevectors, with the long-ranged forces of the Born charges. A mode's diffusivity sums its couplings to the others by the heat flux, and we gave that sum's delta function a Gaussian's standard deviation of 0.86 meV, which is four spacings of the lower half of the modes. The modes have Bose–Einstein statistics, and the structure is frozen at every temperature. Anharmonicity, the long free paths of sound waves, any electrons' heat and a film's interfaces are left out.", "known_error": "It usually reads low, and it failed its check on films. For about 55 bulk oxide glasses at room temperature, it gave a median 0.8 of the measured value, and 0.65 to 1.1 for eight in ten. About a quarter of those were measured as diffusivities, which we multiplied by our own heat capacities. For 19 oxide and nitride films the median was 0.8 too, but that range was 0.5 to 1.6, and it predicted the changes between one laboratory's films no better than assuming none. In–Zn and In–Ga–Zn oxides read 0.45 to 0.75, and no oxide of Hf or Zr could be checked. Other temperatures are nearly unchecked, and the cold values can be much lower still, as Si₃N₄'s was at 100 K.", "cautions": ["Some of these results are doubtful; see the notes after them."], "at_300_k_w_per_m_k": 0.534, "along_x_y_and_z_at_300_k_w_per_m_k": [0.491, 0.526, 0.585], "by_temperature_w_per_m_k": {"100 K": 0.287, "150 K": 0.382, "200 K": 0.451, "250 K": 0.499, "300 K": 0.534, "400 K": 0.577, "500 K": 0.601, "600 K": 0.616}, "notes_on_the_results": {"cautions": ["In this cell, some interpolated modes away from Γ are imaginary, and are left out."]}}, "dielectric_response": {"method": "Perturbation theory in r²SCAN+rVV10 by our DFT code, on a shifted 2×2×2 mesh, with the ions' part from the harmonic modes at Γ. One soft mode can dominate that part in a cell.", "known_error": "These weren't themselves checked against measurements. In 356 oxide cells both constants were a median 2% above those of a method in VASP, whose static constant erred by about 25% against measured oxides. That one was 1.6 to 1.8 times too high for five of nine films with much La or Zr, and only 0.4 to 0.6 of the four highest measured constants, those of Nb₂O₅, SrTa₂O₆, LaLuO₃ and a bismuth borate.", "electronic_dielectric_constant": 4.83, "static_dielectric_constant": 33.5, "mean_born_charges_e": {"Bi": 4.18, "O": -2.49, "Ta": 6.1, "W": 5.67}}, "run_times": ["r²SCAN+rVV10 relaxation, perturbation theory with a field and Allen–Feldman sums in our DFT code (102 atoms): 899 s on 16 vCPUs (AMD EPYC)."]}